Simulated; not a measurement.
{"formula": "Nd2Ti2O7", "space_group": "P2_1", "property": "effective masses", "method": {"name": "r²SCAN without spin–orbit coupling or phonons, as the bare bands' conductivity masses, averaged over each edge's carriers at 300 K", "program": "Our DFT code and BoltzTraP2 26.3.1"}, "notes": ["A carrier's mass is the harmonic mean over directions.", "The distance to the next band is the least at one k-point, among the states within 0.1 eV of the edge.", "Real 4f levels, which are left out, can lie within the gap, and then take the place of a band edge.", "Values are capped at 50 mₑ. A heavier mass is only rough, and the interpolation's noise can make it far too light.", "The remaining notes are on the crystal's structure and ground state.", "Nd is calculated as trivalent, with its 4f electrons held in the core, so their moment and levels are left out. Its PAW file is pslibrary's, regenerated with an added f projector that was set by agreement with VASP.", "The gap in r²SCAN is usually too narrow, but the 4f levels that are left out, above all Pr's and Tb's, can really lie inside a wide gap, and make the real one narrower still."], "caution": "Some of these results are doubtful; see the notes after them.", "values": {"electron_mass_mₑ": 2.4, "electron_masses_by_direction_mₑ": {"along a": 1.3, "along b": 2.2, "normal to the ab plane": "over 50"}, "electron_density_of_states_mass_mₑ": 2.8, "effective_density_of_conduction_states_at_300_K_per_cm3": 1.2e+20, "conduction_bottom_at": "Γ", "distance_to_the_next_conduction_band_eV": 0.11, "hole_mass_mₑ": 3.1, "hole_masses_by_direction_mₑ": {"at 9° from the normal to the ab plane": 2.0, "at 9° from a": 3.1, "along b": 6.0}, "hole_density_of_states_mass_mₑ": 3.4, "effective_density_of_valence_states_at_300_K_per_cm3": 1.6e+20, "valence_top_at": "Γ", "distance_to_the_next_valence_band_eV": 0.0}, "structure": {"cell": {"a": 7.671, "b": 5.488, "c": 13.108, "beta": 98.49}, "sites": [["Nd", "2a", 0.1453, 0, 0.0718], ["Nd", "2a", 0.2293, 0.5975, 0.4106], ["Nd", "2a", 0.2815, 0.1091, 0.6211], ["Nd", "2a", 0.3509, 0.5688, 0.8826], ["Ti", "2a", 0.0315, 0.5936, 0.6197], ["Ti", "2a", 0.0728, 0.0679, 0.8204], ["Ti", "2a", 0.4144, 0.5601, 0.1743], ["Ti", "2a", 0.4719, 0.0953, 0.3777], ["O", "2a", 0.0224, 0.9109, 0.6831], ["O", "2a", 0.0431, 0.3355, 0.5196], ["O", "2a", 0.0781, 0.8008, 0.9058], ["O", "2a", 0.1164, 0.3984, 0.7276], ["O", "2a", 0.1301, 0.2849, 0.9286], ["O", "2a", 0.174, 0.6607, 0.195], ["O", "2a", 0.2228, 0.0422, 0.3908], ["O", "2a", 0.2729, 0.6843, 0.5921], ["O", "2a", 0.3272, 0.0033, 0.8062], ["O", "2a", 0.3734, 0.2776, 0.1116], ["O", "2a", 0.4094, 0.7684, 0.0587], ["O", "2a", 0.4326, 0.4148, 0.3186], ["O", "2a", 0.4673, 0.3363, 0.5214], ["O", "2a", 0.4972, 0.4025, 0.7305]], "relaxed_in": "r²SCAN", "starting_structure": "a measured one from the Crystallography Open Database"}, "ground_state": {"method": "r²SCAN", "program": "our DFT code", "energy_above_hull_meV_per_atom": 0, "magnetic_order_without_4f_moments": "none"}, "notes_on_the_results": {"notes": ["Electrons, whose edge lies at Γ: 1.26 mₑ along a, 2.24 along b and 510 normal to the ab plane, with a harmonic mean of 2.42. Their density-of-states mass, with all bands and valleys, is 2.82 mₑ. At the edge's own wavevector, the next band lies 0.20 eV higher. Among the states within 0.1 eV of the edge, that vertical distance falls to about 0.11 eV."], "on_the_method": {"known_error": "We have no test on bands as narrow as its holes', whose masses depend strongly on the functional, and whose real carriers often hop as small polarons."}}, "run_times": {"this_property": ["Our DFT code, r²SCAN single point with band energies, 5 runs (44 atoms, 18 k-points): from 22 s (bands at 35 k-points) to 3.1 min (bands at 320 k-points) on 16 vCPUs (AMD EPYC), summing to 8.2 min.", "BoltzTraP2, band interpolation and Boltzmann transport (44 atoms, 14 bands, 282 irreducible k-points): 7 s on 4 vCPUs (AMD EPYC).", "Together these used 2.2 vCPU-hours."]}}